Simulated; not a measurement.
{"formula": "Ag8SnSe6", "space_group": "Pmn2_1", "property": "relaxed structure and formation energy", "method": {"name": "r²SCAN", "program": "dft", "known_error": "On compounds other than oxides and halides in our tests, it missed measured formation enthalpies by 0.06 eV per atom and volumes by 1.6% on average. Its competing phases and elements may have used any of our builds. Put on one zero, their energies agreed within 0.13 meV per atom in nine of ten, but about one magnetic run in fifty ended in another state."}, "notes": ["The values with spin–orbit coupling rest on a further run, with no atom moved. All the others leave it out.", "The hull is built from a list of measured and predicted phases of these elements, in the same method. Most of those were relaxed by a learned potential and then loosely by DFT, which in a few left the potential's cell as it was.", "In our tests the cohesive energies of 22 transition metals missed by 0.4 eV per atom on average, and a compound carries its elements' errors in proportion.", "A label such as Ag1 counts that element's sites, in the structure's order.", "A crystal with this formula and space group has been made, but this one began from another, predicted structure, and needn't have the same arrangement of atoms.", "The formation energy is relative to fcc Ag, grey Sn and trigonal Se.", "Our list of phases has no other structure of this formula, so none was compared.", "r²SCAN puts Cu's and Ag's filled d levels too high, so such a compound's gap is typically 0.6 to 1.1 eV too narrow, and can close."], "caution": "Some of these results are doubtful; see the notes after them.", "structure": {"cell": {"a": 8.06, "b": 7.844, "c": 11.019}, "sites": [["Ag", "2a", 0, 0.1218, 0], ["Ag", "2a", 0, 0.2104, 0.429], ["Ag", "4b", 0.1922, 0.0343, 0.2228], ["Ag", "4b", 0.2176, 0.6667, 0.0982], ["Ag", "4b", 0.2121, 0.6118, 0.824], ["Sn", "2a", 0, 0.7487, 0.475], ["Se", "2a", 0, 0.0051, 0.6129], ["Se", "2a", 0, 0.3131, 0.2028], ["Se", "2a", 0, 0.5004, 0.6221], ["Se", "2a", 0, 0.7912, 0.9556], ["Se", "4b", 0.2404, 0.2536, 0.8478]], "relaxed_in": "r²SCAN", "before_relaxation": {"source": "a calculated one from the Open Quantum Materials Database", "space_group": "Pmn2_1", "cell": {"a": 8.001, "b": 7.85, "c": 11.087}, "sites": [["Ag", "2a", 0, 0.1176, 0], ["Ag", "2a", 0, 0.2195, 0.4311], ["Ag", "4b", 0.1926, 0.0344, 0.2233], ["Ag", "4b", 0.1978, 0.6622, 0.1071], ["Ag", "4b", 0.2087, 0.6043, 0.8165], ["Sn", "2a", 0, 0.7497, 0.4747], ["Se", "2a", 0, 0.0065, 0.6129], ["Se", "2a", 0, 0.3143, 0.1994], ["Se", "2a", 0, 0.4913, 0.6138], ["Se", "2a", 0, 0.7885, 0.9472], ["Se", "4b", 0.2365, 0.2519, 0.8469]]}}, "values": {"formation_energy_eV_per_atom": -0.212, "energy_above_hull_meV_per_atom": 0, "cohesive_energy_eV_per_atom": 2.97, "band_gap_eV": 0.37, "gap_is_direct": true, "least_direct_gap_eV": 0.37, "density_g_per_cm3": 6.94, "volume_Å3_per_atom": 23.22, "magnetic_order": "none", "formation_energy_with_spin_orbit_eV_per_atom": -0.208, "band_gap_with_spin_orbit_eV": 0.35, "least_direct_gap_with_spin_orbit_eV": 0.35, "dimensions_of_bonding": 3, "is_polar": true, "nearest_neighbours_Å": {"Sn–Se": 2.52, "Ag–Se": 2.55}, "neighbours": {"Ag1": "4 Se (1 at 2.64, 1 at 2.69 and 2 at 2.76 Å) and 2 Ag at 2.98 Å [AgSe₄, with angles of 89, 105, 107 and 135°]", "Ag2": "3 Se (1 at 2.59, 1 at 2.62 and 1 at 3.11 Å, the nearest two 159° apart) and 6 Ag (2 at 2.94, 2 at 3.08 and 2 at 3.10 Å)", "Ag3": "3 Se (1 at 2.69, 1 at 2.70 and 1 at 2.78 Å) and 5 Ag at 2.98 to 3.20 Å", "Ag4": "5 Se (3 at 2.55 to 2.84 and 2 at 3.44 to 3.48 Å) and 4 Ag at 3.05 to 3.36 Å", "Ag5": "4 Se at 2.65 to 2.94 Å and 5 Ag at 2.94 to 3.42 Å", "Sn": "4 Se (3 at 2.52 and 1 at 2.53 Å) [SnSe₄ tetrahedron, angles 103 to 112°]", "Se1": "1 Sn at 2.52 Å and 5 Ag (1 at 2.59, 2 at 2.78 and 2 at 3.44 Å)", "Se2": "8 Ag (6 at 2.62 to 2.74 and 2 at 3.48 Å)", "Se3": "1 Sn at 2.53 Å and 5 Ag (2 at 2.64, 2 at 2.94 and 1 at 3.11 Å)", "Se4": "5 Ag (2 at 2.55, 1 at 2.64 and 2 at 2.65 Å)", "Se5": "1 Sn at 2.52 Å and 4 Ag at 2.70 to 2.84 Å"}, "shortest_distances_of_other_pairs_Å": {"Ag–Sn": 3.66}, "lowest_mixture_of_other_formulas": [{"formula": "Ag2Se", "space_group": "P2_12_12_1", "share_of_atoms": 0.6, "formation_energy_eV_per_atom": -0.132, "structure_is_from": "the Materials Project"}, {"formula": "Ag2SnSe3", "space_group": "Cc", "share_of_atoms": 0.4, "formation_energy_eV_per_atom": -0.289, "structure_is_by_analogy": true}], "energy_above_that_mixture_meV_per_atom": -17}, "measured": ["Measured: band gap 0.82 eV.", "Measured: band gap 0.83 eV (optical absorption edge).", "Measured: band gap 0.8 eV (powder, optical absorption).", "Measured: density 7.01 g/cm³ (298 K, directly measured density).", "Measured: density 7.072 g/cm³ (orthorhombic, X-ray density).", "Measured: formation enthalpy -320.4 kJ/mol (EMF with Ag4RbI5 solid electrolyte).", "Measured: optical gap 0.83 eV (β', 295 K, absorption edge).", "Measured: volume 22.80 Å³/atom (diffraction)."], "notes_on_the_results": {"notes": ["DFT reaches this structure both by itself and after a learned potential has taken the relaxation's first steps. No distortion of lower symmetry was looked for, except any that an order of spins or orbitals brings, so the crystal may be unstable against one.", "With a gap as narrow as this crystal's, r²SCAN can put the wrong valley lowest, as it does in Ge.", "Through its 3 to 5 Se, each Ag shares a face with 0 to 1 Ag, edges with 0 to 4 Ag, and corners with 11 to 17 Ag (Ag–Se–Ag 67 to 165°) and 2 to 3 Sn. Through its 4 Se, Sn shares corners with 18 Ag.", "The relaxed crystal is itself among the listed phases, one from the Materials Project, and the Materials Project or the COD lists a sample in its space group.", "No moments survive from a start with parallel spins.", "The band gap is direct, at Γ."]}, "run_times": {"relaxation_and_ground_state": ["The learned potential PET-MAD, first guess at the structure, which DFT may not use (30 atoms): 13 s on 4 vCPUs (Intel Xeon).", "r²SCAN single point, 6 runs (30 atoms): from 23 s (24 k-points, spin-polarised, light settings) to 59 s (72 k-points) on 16 vCPUs (Intel Xeon), summing to 4.1 min.", "r²SCAN single point, 2 runs (30 atoms, 24 k-points): 53 s (light settings) and 73 s on 4 vCPUs (Intel Xeon).", "r²SCAN relaxation, 2 runs (30 atoms): 50 s (18 k-points, 8 steps) and 2.5 min (36 k-points, 6 steps) on 16 vCPUs (Intel Xeon).", "r²SCAN single point with band energies, 2 runs (30 atoms, 36 k-points): 50 s (bands at 14 k-points) and 1.9 min (bands at 72 k-points) on 16 vCPUs (Intel Xeon).", "r²SCAN+SOC single point with band energies (30 atoms, 24 k-points, bands at 13 k-points): 2.6 min on 16 vCPUs (Intel Xeon).", "Together these used 3.6 vCPU-hours."]}}